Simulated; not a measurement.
{"formula": "C12H24Cl2CuMn2N4O8", "space_group": "P-1", "property": "electric field gradients and quadrupole couplings", "method": {"name": "r²SCAN+rVV10", "program": "dft", "known_error": "In our tests on 74 crystals, none a known magnet or with a U, 83 quadrupole couplings lay typically 10% from the measured ones, but small ones can be far off, and in four salts with nearly degenerate d orbitals Fe's Mössbauer splittings were mostly 1.6 to 3 times too large."}, "notes": ["The gradients are for atoms at rest. Vzz is the tensor's principal value of largest size. A coupling is the size of eQVzz/h, for the isotope's tabulated quadrupole moment Q (Stone, IAEA, INDC(NDS)-0833, 2021). A site's number counts its element's sites in the structure's order.", "The gradients are those of the magnetic state, whose order, uneven filling of the orbitals or slight distortion can give a site a gradient or an asymmetry that the structure's symmetry forbids. Where it makes a site's atoms differ, the largest is given. An NQR line leaves out the hyperfine field of that order, which would split it.", "Our tests had no ²H, and no ¹⁴N in a molecule. Where water or a CH₃, NH₃ or NH₄ group turns, a measured coupling is an average, and can be far smaller.", "The remaining notes are on the crystal's structure and ground state.", "Without a U, the gap in r²SCAN+rVV10 of a compound with moments on an open d shell can be several times too narrow.", "r²SCAN+rVV10 can choose the wrong magnetic order, or give one to a crystal that really has none."], "caution": "Some of these results are doubtful; see the notes after them.", "structure": {"cell": {"a": 6.536, "b": 8.215, "c": 10.777, "alpha": 110.88, "beta": 95.15, "gamma": 107.15}, "sites": [["N", "2i", 0.1315, 0.9479, 0.1514], ["N", "2i", 0.2323, 0.2529, 0.0599], ["H", "2i", 0.0399, 0.7133, 0.2069], ["H", "2i", 0.1016, 0.6721, 0.0439], ["H", "2i", 0.1089, 0.0298, 0.2427], ["H", "2i", 0.173, 0.0597, 0.5997], ["H", "2i", 0.2071, 0.3467, 0.1448], ["H", "2i", 0.2965, 0.9822, 0.1573], ["H", "2i", 0.302, 0.4567, 0.9736], ["H", "2i", 0.2937, 0.2307, 0.8698], ["H", "2i", 0.3114, 0.0411, 0.4663], ["H", "2i", 0.3828, 0.2452, 0.0845], ["H", "2i", 0.4369, 0.8568, 0.3092], ["H", "2i", 0.494, 0.3447, 0.7561], ["Cu", "1a", 0, 0, 0], ["Mn", "2i", 0.1134, 0.6405, 0.6374], ["C", "2i", 0.0234, 0.7478, 0.1183], ["C", "2i", 0.1995, 0.2714, 0.5274], ["C", "2i", 0.2169, 0.3075, 0.9441], ["C", "2i", 0.2936, 0.1404, 0.5598], ["C", "2i", 0.3097, 0.6561, 0.3903], ["C", "2i", 0.4895, 0.757, 0.3368], ["O", "2i", 0.0847, 0.2157, 0.409], ["O", "2i", 0.1589, 0.5104, 0.3049], ["O", "2i", 0.2348, 0.4272, 0.6218], ["O", "2i", 0.3176, 0.7244, 0.5159], ["Cl", "2i", 0.3139, 0.867, 0.8554]], "relaxed_in": "r²SCAN+rVV10", "starting_structure": "a measured one from the Crystallography Open Database"}, "values": {"sites": {"N1": {"Vzz_1e21_V_per_m2": -5.73, "asymmetry": 0.51, "isotope": "14N", "quadrupole_coupling_size_MHz": 2.83, "highest_NQR_line_MHz": 2.48}, "N2": {"Vzz_1e21_V_per_m2": -5.64, "asymmetry": 0.54, "isotope": "14N", "quadrupole_coupling_size_MHz": 2.79, "highest_NQR_line_MHz": 2.46}, "H1": {"Vzz_1e21_V_per_m2": 2.66, "asymmetry": 0.05, "isotope": "2H", "quadrupole_coupling_size_MHz": 0.183, "highest_NQR_line_MHz": 0.14}, "H2": {"Vzz_1e21_V_per_m2": 2.69, "asymmetry": 0.06, "isotope": "2H", "quadrupole_coupling_size_MHz": 0.186, "highest_NQR_line_MHz": 0.142}, "H3": {"Vzz_1e21_V_per_m2": 2.97, "asymmetry": 0.11, "isotope": "2H", "quadrupole_coupling_size_MHz": 0.205, "highest_NQR_line_MHz": 0.159}, "H4": {"Vzz_1e21_V_per_m2": 2.65, "asymmetry": 0.03, "isotope": "2H", "quadrupole_coupling_size_MHz": 0.183, "highest_NQR_line_MHz": 0.139}, "H5": {"Vzz_1e21_V_per_m2": 2.9, "asymmetry": 0.11, "isotope": "2H", "quadrupole_coupling_size_MHz": 0.2, "highest_NQR_line_MHz": 0.155}, "H6": {"Vzz_1e21_V_per_m2": 3.29, "asymmetry": 0.1, "isotope": "2H", "quadrupole_coupling_size_MHz": 0.227, "highest_NQR_line_MHz": 0.176}, "H7": {"Vzz_1e21_V_per_m2": 2.69, "asymmetry": 0.04, "isotope": "2H", "quadrupole_coupling_size_MHz": 0.186, "highest_NQR_line_MHz": 0.141}, "H8": {"Vzz_1e21_V_per_m2": 2.69, "asymmetry": 0.04, "isotope": "2H", "quadrupole_coupling_size_MHz": 0.186, "highest_NQR_line_MHz": 0.141}, "H9": {"Vzz_1e21_V_per_m2": 2.84, "asymmetry": 0.05, "isotope": "2H", "quadrupole_coupling_size_MHz": 0.196, "highest_NQR_line_MHz": 0.15}, "H10": {"Vzz_1e21_V_per_m2": 3.29, "asymmetry": 0.1, "isotope": "2H", "quadrupole_coupling_size_MHz": 0.228, "highest_NQR_line_MHz": 0.177}, "H11": {"Vzz_1e21_V_per_m2": 2.74, "asymmetry": 0.02, "isotope": "2H", "quadrupole_coupling_size_MHz": 0.189, "highest_NQR_line_MHz": 0.143}, "H12": {"Vzz_1e21_V_per_m2": 2.81, "asymmetry": 0.05, "isotope": "2H", "quadrupole_coupling_size_MHz": 0.194, "highest_NQR_line_MHz": 0.148}, "Cu": {"Vzz_1e21_V_per_m2": -5.56, "asymmetry": 0.13, "Vzz_axis": "at 89° to its shortest bond (to N)", "isotope": "63Cu", "quadrupole_coupling_size_MHz": 29.6, "highest_NQR_line_MHz": 14.8}, "Mn": {"Vzz_1e21_V_per_m2": 5.21, "asymmetry": 0.05, "isotope": "55Mn", "quadrupole_coupling_size_MHz": 41.5, "highest_NQR_line_MHz": 12.5}, "C1": {"Vzz_1e21_V_per_m2": 2.76, "asymmetry": 0.27}, "C2": {"Vzz_1e21_V_per_m2": 4.02, "asymmetry": 0.5}, "C3": {"Vzz_1e21_V_per_m2": 2.64, "asymmetry": 0.24}, "C4": {"Vzz_1e21_V_per_m2": 0.78, "asymmetry": 0.87}, "C5": {"Vzz_1e21_V_per_m2": 3.96, "asymmetry": 0.48}, "C6": {"Vzz_1e21_V_per_m2": -0.61, "asymmetry": 0.9}, "O1": {"Vzz_1e21_V_per_m2": -10.8, "asymmetry": 0.88, "isotope": "17O", "quadrupole_coupling_size_MHz": 6.71, "highest_NQR_line_MHz": 1.81}, "O2": {"Vzz_1e21_V_per_m2": -10.9, "asymmetry": 0.86, "isotope": "17O", "quadrupole_coupling_size_MHz": 6.76, "highest_NQR_line_MHz": 1.83}, "O3": {"Vzz_1e21_V_per_m2": -11.9, "asymmetry": 0.68, "isotope": "17O", "quadrupole_coupling_size_MHz": 7.34, "highest_NQR_line_MHz": 2.05}, "O4": {"Vzz_1e21_V_per_m2": -11.9, "asymmetry": 0.67, "isotope": "17O", "quadrupole_coupling_size_MHz": 7.38, "highest_NQR_line_MHz": 2.06}, "Cl": {"Vzz_1e21_V_per_m2": 3.04, "asymmetry": 0.78, "isotope": "35Cl", "quadrupole_coupling_size_MHz": 6.0, "highest_NQR_line_MHz": 3.29}}}, "ground_state": {"method": "r²SCAN+rVV10", "program": "dft", "energy_above_hull_meV_per_atom": 115, "magnetic_order": "ferrimagnetic", "kind_of_order_is_decided_in_this_method": false}, "notes_on_the_results": {"notes": ["By Löwdin's projections, Cu's d orbitals hold 9.37 electrons, and dxy + dx²−y² − (dxz + dyz)/2 − dz² is −0.54, with z along the axis of Vzz. These counts move charge from anions to cations, so they compare only between sites with like neighbours, and to about 0.03 electron. A positive imbalance makes Vzz more positive, but uneven p orbitals, which aren't counted, often outweigh it.", "Where the asymmetry is near 1, Vzz's sign and axis say little.", "The remaining notes are on the crystal's structure and ground state.", "The magnetic order is undecided, since the lowest states are too close to rank with confidence."]}, "run_times": {"this_property": ["r²SCAN+rVV10 single point with electric field gradients (53 atoms, 90 k-points, spin-polarised): 3.8 min on 16 vCPUs (AMD EPYC).", "r²SCAN+rVV10 single point (53 atoms, 90 k-points, spin-polarised): 2.9 min on 16 vCPUs (AMD EPYC).", "Together these used 1.8 vCPU-hours."]}}